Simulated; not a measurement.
{"series": "Core levels of the products of the adsorption of the hydrogen halides on AlN(0001), with OH on three in four of the top Al atoms and H₂O on the rest", "what_changes": "the halogen", "about": "These values are gathered from the members' own records, and the series may have further members that aren't given here. A pair of members is compared in the methods that have both. The methods disagree on it if two put it in opposite orders, each by more than any stated margin, and it's otherwise too close to tell if one is within that margin. Signs are counted likewise. A percentage is null where the mean size is within the margin. Agreement between methods doesn't show that they're right.", "quantities": [{"quantity": "shift of the named atom's line from the free molecule's, in eV", "methods_and_checks": ["Plane-wave PAW DFT in VASP 6.6.1, as the difference of total energies with and without a core hole, corrected on a surface for the hole's periodic images. Each functional takes the same structure, which r²SCAN+rVV10 in our DFT code relaxed, mostly from a learned potential's proposal. Each element's binding energies are tied to one measured line, so the functionals' agreement on their size shows little, and it's their changes between members that test them. The runs have a frozen core, and on our test molecules r²SCAN's 2p shifts of Al, Si, P and S were on average 6 to 7% larger than all-electron PySCF's, by up to 0.6 eV, and some metals' were off by as large a share or more. A small shift whose initial- and final-state parts nearly cancel can be off by a larger one. A member with unlike atoms of an element gives the sort that its note names. Unless the quantity names an element, that atom can be of another element from one member to the next, as the one that binds comes first. Outside metals each face has its own zero, its vacuum level, so a change of binding energy between faces includes that of their potentials, and spectra wouldn't show it as it stands. Members can differ in their site and coverage, and their own records have the known errors."], "members": [{"member": "HF", "note": "1s of F (which has no bond to the surface); counted from free HF's F bonded to H; its own record has a doubt; its sort is unchecked against measurements", "r²SCAN": -5.08, "HSE06": -5.19, "PBEsol": -5.01}, {"member": "HCl", "note": "2p3/2 of Cl (which has no bond to the surface); counted from free HCl's Cl bonded to H; its own record has a doubt; its sort is unchecked against measurements", "r²SCAN": -4.77, "HSE06": -4.83, "PBEsol": -4.68}, {"member": "HBr", "note": "3d5/2 of Br (which has no bond to the surface); counted from free HBr's Br bonded to H; its own record has a doubt; its sort is unchecked against measurements", "r²SCAN": -4.63, "HSE06": -4.68, "PBEsol": -4.53}], "agreement": {"margin": 0.1, "all methods": {"on_each_member's_sign": {"agree": 3, "disagree": 0}, "on_each_pair's_order": {"agree": 3, "disagree": 0}}, "HSE06 against r²SCAN": {"on_each_member's_sign": {"agree": 3, "disagree": 0}, "on_each_pair's_order": {"agree": 3, "disagree": 0}, "mean_difference": -0.0733, "mean_absolute_difference_as_percent_of_the_mean_size": 1.5, "mean_absolute_difference_in_changes_between_members_as_percent_of_their_mean_size": 13.3}, "PBEsol against r²SCAN": {"on_each_member's_sign": {"agree": 3, "disagree": 0}, "on_each_pair's_order": {"agree": 3, "disagree": 0}, "mean_difference": 0.0867, "mean_absolute_difference_as_percent_of_the_mean_size": 1.8, "mean_absolute_difference_in_changes_between_members_as_percent_of_their_mean_size": 6.7}}}]}